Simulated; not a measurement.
{"formula": "Sc8Fe2Pt", "space_group": "C2/m", "property": "orbital make-up of the electronic states", "method": {"name": "r²SCAN, with Löwdin's projections of the states", "program": "our DFT code", "known_error": "In our tests on 61 crystals, our DFT code and VASP agreed within 0.05 eV on a centre and 1 point on a share nine times in ten, but another choice of orbitals often changes a share by 10 to 60% of itself, and typically moves a centre by 0.1 eV, or by 0.3 for an early metal's d and 0.7 for a metal's p."}, "notes": ["Our DFT code projects the states on free atoms' orbitals, made orthogonal by Löwdin's method, and our own script averages over energy, so counts and shares are approximate.", "A shell's centre is the mean energy of the middle 80% of its filled states, over all its element's atoms, and its marks are the means around their 10% and 90% points. Its count includes its share of the bonds, so a formally empty shell has one too.", "Energies are from the Fermi level, and states are counted down to −12 eV, or −17 for Sc 3d. A shell may have gaps between its marks, so its centre is a mean and needn't be a level. Weight in a distant band can pull a mark far out, and the centre too.", "Densities of states are of both spins, and are converged to about 5%, except beside narrow peaks and in dips. Those at the Fermi level are averaged over about 0.1 eV, so beside a steep edge they take in its tail.", "The rest of the states lies in shells that aren't named, such as most elements' outer s, or in no orbital, as between the atoms. Most metals' empty p shells aren't projected on, so their neighbours' counts and shares take in part of that weight.", "The d shell of Sc is wide enough to take in part of the neighbours' states, so its weight in the filled states and at the Fermi level can be too high.", "These states are calculated without spin–orbit coupling, which would split Pt 5d.", "The remaining notes are on the crystal's structure and ground state.", "r²SCAN puts the magnetic metals Cr, Fe and Co too low in energy beside many of their compounds, so one that has been made can seem unstable, most of all where that element is among its competing phases.", "r²SCAN can give a metal moments that are too large, or that the real one lacks, and can choose the wrong order."], "values": {"filled_shells": {"Sc 3d": {"electrons_per_atom": 1.9, "centre_eV": -1.46, "lower_mark_eV": -3.4, "upper_mark_eV": -0.3}, "Fe 3d": {"electrons_per_atom": 6.9, "centre_eV": -2.02, "lower_mark_eV": -2.8, "upper_mark_eV": -0.7}, "Pt 5d": {"electrons_per_atom": 9.0, "centre_eV": -3.76, "lower_mark_eV": -4.1, "upper_mark_eV": -2.9}}, "states_at_the_fermi_level_per_eV_per_atom": 0.81, "mean_states_per_eV_per_atom_in_ranges_from_the_fermi_level": {"−1.5 to 0 eV": 0.96, "−0.3 to 0 eV": 0.78, "0 to 0.3 eV": 0.92, "0 to 1.5 eV": 1.3}, "shares_at_the_fermi_level_percent": {"Sc 3d": 65, "Fe 3d": 12, "Pt 5d": 1, "the rest": 21}, "states_at_the_fermi_level_per_eV_per_atom_of_its_element": {"Sc 3d": 0.72, "Fe 3d": 0.55, "Pt 5d": 0.085}}, "structure": {"cell": {"a": 7.98, "b": 11.799, "c": 5.044, "beta": 106.81}, "sites": [["Sc", "4g", 0, 0.2236, 0], ["Sc", "4i", 0.3675, 0, 0.1856], ["Sc", "8j", 0.1995, 0.1309, 0.595], ["Fe", "4h", 0, 0.3143, 0.5], ["Pt", "2a", 0, 0, 0]], "relaxed_in": "r²SCAN", "starting_structure": "a calculated one from the Alexandria database"}, "ground_state": {"method": "r²SCAN", "program": "our DFT code", "energy_above_hull_meV_per_atom": 167, "magnetic_order": "antiferromagnetic"}, "notes_on_the_results": {"notes": ["Within 1.5 eV of the Fermi level the density of states, per eV and atom and averaged over about 0.1 eV, is highest (1.68) at +0.95 eV. Within 1.5 eV of the Fermi level it is lowest (0.71) at −0.35 eV."]}, "run_times": {"this_property": ["Our DFT code, r²SCAN single point with density of states, 2 runs (22 atoms, 144 k-points, 700-point k-mesh for the density of states, spin-polarised): 7.1 to 10 min each on 16 vCPUs (AMD EPYC)."]}}